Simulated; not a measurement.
{"formula": "Ag5AuSn2", "space_group": "Pbam", "property": "optical response and colour of a metal", "method": {"name": "r²SCAN", "program": "dft", "known_error": "In our tests on 21 metals, its reflectance near 633 nm missed the measured one by 4 percentage points in the median, but by 19 to 28 in copper, TiN and AuAl₂, and in an earlier test by 38 in VN."}, "notes": ["The spectrum is that of independent particles, without local fields or spin–orbit coupling. The free electrons' damping isn't calculated, but taken as 0.1 eV. The transitions between bands are smeared by 0.1 eV, and their lifetimes, which would smooth peaks and dips, are left out.", "A reflectance is a flat surface's at normal incidence, and the colour is that of its mirror reflection in daylight. They and ε are means over polarisations. The film is free-standing and has that mean ε, and the sunlight is AM1.5G. The sphere is far smaller than the wavelength, and a value for a range is a mean over photon energy. The dip is the lowest clear local minimum from 390 to 750 nm, and its place is only rough.", "r²SCAN puts the filled d bands of Ag too high, so any transitions from them begin too low, in a true metal by some tenths of an eV.", "The lowest plasmon is taken as the first energy at which ε₁ rises through zero with an ε₂ under 2, or under 5 if that zero is sharp.", "The remaining notes are on the crystal's structure and ground state.", "r²SCAN puts grey tin, the reference for Sn, about 0.1 eV per atom too far below white tin, the metal (against the real difference in Mehl et al., arXiv:2010.07168). So a metal's formation energy can be about 0.1 eV too high for each Sn atom, as our fit to measured intermetallics also finds, with a wide scatter. That changes its energy above the hull only where elemental Sn is a competing phase."], "structure": {"cell": {"a": 6.013, "b": 12.034, "c": 4.172}, "sites": [["Ag", "2a", 0, 0, 0], ["Ag", "4g", 0.0141, 0.2512, 0], ["Ag", "4h", 0.2337, 0.872, 0.5], ["Au", "2c", 0, 0.5, 0], ["Sn", "4h", 0.2371, 0.6219, 0.5]], "relaxed_in": "r²SCAN", "starting_structure": "a calculated one from the Alexandria database"}, "values": {"unscreened_plasma_energy_of_free_electrons_eV": 7.17, "least_unscreened_plasma_energy_over_polarisations_eV": 7.01, "polarisation_of_plasmon_and_onset": "none, as they are those of the mean ε", "lowest_plasmon_eV": null, "interband_onset_eV": null, "reflectance_percent": {"450 nm": 65, "550 nm": 65, "633 nm": 75, "650 nm": 76}, "permittivity_at_633_nm": {"ε1": -14, "ε2": 11}, "dip_in_reflectance": {"wavelength_nm": 490, "reflectance_percent": 63}, "interband_ε2": {"0.5 eV": 86, "0.75 eV": 49, "1 eV": 25, "1.25 eV": 17, "1.5 eV": 13, "2 eV": 10, "3 eV": 8.3, "5 eV": 4.5}, "plasmonic_quality_−ε1/ε2_at_633_nm": 1.3, "colour_CIELAB": {"L*": 85, "a*": 6, "b*": 2, "C*": 6}, "sunlight_absorbed_by_an_opaque_piece_percent": 21, "daylight_through_a_10_nm_film_percent": 32, "width_of_hyperbolic_range_eV": 0.0, "absorption_of_a_small_sphere_in_water_um2_per_um3": {"400 to 700 nm": 18, "700 to 1350 nm": 2.3}, "mean_interband_ε2_from_800_to_2500_nm": 33}, "ground_state": {"method": "r²SCAN", "program": "dft", "energy_above_hull_meV_per_atom": 56, "magnetic_order": "none"}, "notes_on_the_results": {"notes": ["The free electrons' plasma energy is 7.17 eV (7.3 along a, 7.0 along b and 7.2 along c). The mean ε₁ first rises through zero at 9.01 eV, but with an ε₂ of 2.1 that is too damped to count as a plasmon. With such a loss a zero counts only if its width is under a fifth of its energy, and this one's width is 8.16 eV. The mean ε has no plasmon up to 21 eV.", "The mean ε₂ of the transitions between bands is already over 1 at 0.3 eV, the lowest energy that is looked at, so no onset is given.", "At 633 nm, depending on the polarisation, it reflects 73% along a, 73% along b and 78% along c, a contrast of 5 points.", "The absorption of a small sphere of it in water has no strong, clear peak between 0.5 and 5 eV, but rises to 99 μm² per μm³ by 5 eV. The sphere's plasmon needs ε₁ near −3.5 and a small ε₂."]}, "run_times": {"this_property": ["r²SCAN single point with independent-particle optics (16 atoms, 216 k-points, 108-point k-mesh for the optics, 232 bands, k·p interpolation between the k-points): 83 s on 16 vCPUs (Intel Xeon)."]}}